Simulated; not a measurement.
{"formula": "C4H4BrCu3N6", "space_group": "P-1", "property": "Bader charges", "method": {"name": "r²SCAN+rVV10, with Bader's analysis of the density", "program": "our DFT code", "known_error": "In our tests on over 100 crystals, our DFT code's and VASP's mean charges of an element differed by 0.01 e in the median, and by about 0.3 e at most, in perchlorates, where our DFT code's match a calculation with all the electrons."}, "notes": ["Sites are numbered by element in the order of the structure's list, and are given only where an element's atoms differ by 0.05 e or more.", "A Bader charge is not an oxidation state: in a salt it's usually smaller, and in an alloy it also counts how the atoms share the space.", "Our own script averages the atoms' charges, and gives any maximum of the density on a bond between two like atoms of a non-metal or metalloid to those atoms.", "The remaining notes are on the crystal's structure and ground state.", "r²SCAN binds monovalent Cu in halides too weakly against divalent Cu and the metal, by 0.3 to 0.5 eV for each Cu atom in our tests against measurement. So it makes the real CuCl, CuBr and CuI unstable, and halides with less Cu too stable.", "r²SCAN+rVV10 puts Cu's and Ag's filled d levels too high, so such a compound's gap is typically 0.6 to 1.1 eV too narrow, and can close."], "caution": "The crystal's structure or ground state is in some doubt; see the notes after the results.", "structure": {"cell": {"a": 7.162, "b": 8.592, "c": 14.029, "alpha": 85.28, "beta": 83.91, "gamma": 81.84}, "sites": [["Cu", "2i", 0.0342, 0.1492, 0.1931], ["Cu", "2i", 0.139, 0.0911, 0.6855], ["Cu", "2i", 0.2083, 0.4069, 0.0716], ["Cu", "2i", 0.2996, 0.5121, 0.4769], ["Cu", "2i", 0.3192, 0.9303, 0.2885], ["Cu", "2i", 0.3845, 0.8639, 0.84], ["C", "2i", 0.0062, 0.6473, 0.191], ["C", "2i", 0.1101, 0.6537, 0.6434], ["C", "2i", 0.2018, 0.9632, 0.0255], ["C", "2i", 0.2315, 0.8272, 0.5493], ["C", "2i", 0.2931, 0.208, 0.404], ["C", "2i", 0.3029, 0.6483, 0.1848], ["C", "2i", 0.3166, 0.1494, 0.9408], ["C", "2i", 0.4683, 0.3462, 0.3112], ["N", "2i", 0.0311, 0.7694, 0.2377], ["N", "2i", 0.0784, 0.7856, 0.6881], ["N", "2i", 0.1567, 0.8984, 0.6274], ["N", "2i", 0.1646, 0.0887, 0.0767], ["N", "2i", 0.1723, 0.5684, 0.1565], ["N", "2i", 0.2055, 0.6739, 0.5561], ["N", "2i", 0.2234, 0.7704, 0.2335], ["N", "2i", 0.239, 0.2094, 0.0217], ["N", "2i", 0.2967, 0.9959, 0.9397], ["N", "2i", 0.3546, 0.3504, 0.394], ["N", "2i", 0.3633, 0.1212, 0.3317], ["N", "2i", 0.4778, 0.2104, 0.2719], ["H", "2i", 0.0661, 0.5436, 0.6731], ["H", "2i", 0.1299, 0.3868, 0.8175], ["H", "2i", 0.1587, 0.8495, 0.0479], ["H", "2i", 0.1975, 0.1703, 0.4633], ["H", "2i", 0.3097, 0.8824, 0.4888], ["H", "2i", 0.3861, 0.2153, 0.8824], ["H", "2i", 0.4532, 0.6149, 0.1691], ["H", "2i", 0.4531, 0.5603, 0.7184], ["Br", "2i", 0.2618, 0.5973, 0.9116], ["Br", "2i", 0.39, 0.2664, 0.6419]], "relaxed_in": "r²SCAN+rVV10", "starting_structure": "a measured one from the Crystallography Open Database"}, "values": {"mean_charges_e": {"Cu": 0.62, "C": 1.07, "N": -1.0, "H": 0.14, "Br": -0.67}, "charges_of_unlike_sites_e": {"N1": -0.84, "N2": -0.84, "N3": -0.84, "N4": -0.84, "N5": -1.32, "N6": -1.32, "N7": -0.84, "N8": -0.84, "N9": -1.32, "N10": -1.32, "N11": -0.84, "N12": -0.84}, "mean_basin_volumes_Å3": {"Cu": 16.9, "C": 8.0, "N": 12.2, "H": 5.4, "Br": 34.3}}, "ground_state": {"method": "r²SCAN+rVV10", "program": "our DFT code", "energy_above_hull_meV_per_atom": 212, "magnetic_order": "none"}, "notes_on_the_results": {"notes": ["The remaining notes are on the crystal's structure and ground state.", "Its volume ends 6% smaller than in the measured structure from which it began."]}, "run_times": {"this_property": ["Our DFT code, r²SCAN+rVV10 single point with Bader charges (72 atoms, 60 k-points): 1.7 min on 16 vCPUs (AMD EPYC)."]}}